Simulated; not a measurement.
{"material": "amorphous Si₀.₇Hf₀.₃O₁.₇₁N₀.₁₉ on Si", "family": "amorphous insulators on silicon, germanium and other cubic channels", "design": {"channel": "Si", "host": "Si", "guest": "Hf", "share": 0.3, "nitrogen": 0.1}, "what": "one periodic stack of amorphous Si₀.₇Hf₀.₃O₁.₇₁N₀.₁₉ and Si(001), with two interfaces", "formula": "Hf13N10O87Si118", "method": "A stack is periodic, with two abrupt interfaces on Si(001), and has no native oxide, interlayer, hydrogen or fixed charge. The insulator has just enough extra anions to take the electrons of the faces' cut bonds. The insulator was melted and quenched between the faces by the learned potential PET-MAD, with every mass set to 25 u, under restraints that keep the channel whole, its back bonds free of anions, the anions apart and the film unpolarised. Then r²SCAN relaxed it for up to about eight steps at one k-point, with the channel's inner planes held, and lined up the two sides by the potentials at their atoms. The insulator's edges are medians over 6 cells of the glass alone, which PET-MAD quenched and r²SCAN relaxed. They are from PBE0 with 1/ε∞ of exact exchange, in one snapshot of PET-MAD's zero-point and 300 K vibrations. The channel's edges are HSE06's at r²SCAN's lattice, with the valence edge raised as spin–orbit coupling raises r²SCAN's. The code is our DFT code, but for the channel's lattice and spin–orbit shift and the glass's ε∞, which are VASP's.", "check_against_measurements": {"summary": "This method failed its check, against internal photoemission from one group on 12 channels and photoemission from seven groups on silicon. Between channels, a change in the insulator's conduction edge over the channel's valence edge was 0.68 eV off (root mean square), where 0.5 was allowed and predicting no change gives 0.70. A change of insulator was 0.69 eV off for electrons, against 0.64, and 0.87 for holes, against 0.92. Without silica, both were about twice as far off as predicting no change. Against internal photoemission, the conduction edges of insulators other than silica lay 0.5 eV too low on silicon, on average, and 0.5 eV too high on germanium. Barriers for holes were 0.7 eV too high on average, and Al₂O₃'s and HfO₂'s on silicon 0.9 to 2.3 eV too high. Nine of the alloy channels weren't compared, SiGe among them. The channel's gap, which the barrier for electrons subtracts, is unchecked, as are the density, the permittivity and the bonds.", "properties": {}}, "caveats": ["The potential feels no long-range field, and it sets where the ions near the interface end up, and so the interface's dipole. Melting eight pairs again in r²SCAN moved their mean barriers by up to 0.7 eV, and the standard errors leave that out.", "A stack has a gap if r²SCAN gives it over 0.3 eV at its one k-point. The others are averaged in, and the mean is unsound if they are the majority.", "By our own rule, a cell is partly crystallised if its cations' strongest Bragg peak is over half a perfect crystal's. Glassy ones have 0.15 to 0.4 of it, and some lie between.", "The hybrid's gaps of these glasses can miss those of real films by about 2 eV either way. Silica's is 9.9 eV against a measured 8.9 (Afanas'ev and Stesmans, 2000)."], "against_photoemission": "This very pair wasn't compared. In the check's Si₀.₆Hf₀.₄O₂ on Si, the insulator's conduction edge over the channel's valence edge is 0.28 eV above one group's measured value, and the barrier for holes is 1.22 eV above one group's measured value. Nitrogen moves the valence edge, and this design may miss by another amount.", "this_stack": {"electron_barrier_ev": 2.339, "hole_barrier_ev": 4.135, "r2scan_gap_at_one_k_point_ev": 0.576}, "mean_of_all_stacks": {"electron_barrier_ev": 2.435, "hole_barrier_ev": 4.039, "percent_with_a_gap": 90.0}, "partly_crystallised": false, "strongest_bragg_peak_of_the_cations": 0.146, "mean_atom_of_the_channel_faces": {"bonds_to_insulator_anions": 1.938, "bonds_to_insulator_cations": 0.0, "bonds_along_the_face": 0.0, "share_with_under_four_bonds": 0.062}, "largest_force_left_ev_angstrom": 0.259, "quench_ps": 13.8, "structure_from_learned_potential": {"lattice_angstrom": [[10.88, 0.0, 0.0], [0.0, 10.88, 0.0], [0.0, 0.0, 31.923]], "sites_fractional": [["Si", 0.9611, 0.9648, 0.424], ["Si", 0.2695, 0.2467, 0.43], ["Si", 0.0077, 0.4982, 0.4266], ["Si", 0.2008, 0.7153, 0.4226], ["Si", 0.492, 0.0145, 0.4274], ["Si", 0.7063, 0.216, 0.4307], ["Si", 0.4984, 0.5317, 0.4297], ["Si", 0.7716, 0.7429, 0.4233], ["Si", 0.1319, 0.3677, 0.3863], ["Si", 0.3749, 0.1265, 0.3804], ["Si", 0.1122, 0.8704, 0.3817], ["Si", 0.3597, 0.6229, 0.3835], ["Si", 0.6172, 0.3786, 0.3901], ["Si", 0.8611, 0.1227, 0.3864], ["Si", 0.613, 0.8628, 0.3891], ["Si", 0.8781, 0.6099, 0.3798], ["Si", 0.9975, 0.2456, 0.3439], ["Si", 0.2455, 0.9973, 0.3413], ["Si", 0.995, 0.7443, 0.3385], ["Si", 0.2455, 0.492, 0.3405], ["Si", 0.5, 0.2557, 0.3414], ["Si", 0.7405, 0.9924, 0.3431], ["Si", 0.4953, 0.7467, 0.3421], ["Si", 0.7427, 0.4927, 0.3415], ["Si", 0.125, 0.125, 0.2982], ["Si", 0.375, 0.375, 0.2982], ["Si", 0.125, 0.625, 0.2982], ["Si", 0.375, 0.875, 0.2982], ["Si", 0.625, 0.125, 0.2982], ["Si", 0.875, 0.375, 0.2982], ["Si", 0.625, 0.625, 0.2982], ["Si", 0.875, 0.875, 0.2982], ["Si", 0.0, 0.0, 0.2556], ["Si", 0.25, 0.25, 0.2556], ["Si", 0.0, 0.5, 0.2556], ["Si", 0.25, 0.75, 0.2556], ["Si", 0.5, 0.0, 0.2556], ["Si", 0.75, 0.25, 0.2556], ["Si", 0.5, 0.5, 0.2556], ["Si", 0.75, 0.75, 0.2556], ["Si", 0.125, 0.375, 0.213], ["Si", 0.375, 0.125, 0.213], ["Si", 0.125, 0.875, 0.213], ["Si", 0.375, 0.625, 0.213], ["Si", 0.625, 0.375, 0.213], ["Si", 0.875, 0.125, 0.213], ["Si", 0.625, 0.875, 0.213], ["Si", 0.875, 0.625, 0.213], ["Si", 0.0, 0.25, 0.1704], ["Si", 0.25, 0.0, 0.1704], ["Si", 0.0, 0.75, 0.1704], ["Si", 0.25, 0.5, 0.1704], ["Si", 0.5, 0.25, 0.1704], ["Si", 0.75, 0.0, 0.1704], ["Si", 0.5, 0.75, 0.1704], ["Si", 0.75, 0.5, 0.1704], ["Si", 0.125, 0.125, 0.1278], ["Si", 0.375, 0.375, 0.1278], ["Si", 0.125, 0.625, 0.1278], ["Si", 0.375, 0.875, 0.1278], ["Si", 0.625, 0.125, 0.1278], ["Si", 0.875, 0.375, 0.1278], ["Si", 0.625, 0.625, 0.1278], ["Si", 0.875, 0.875, 0.1278], ["Si", 0.9947, 0.0093, 0.0871], ["Si", 0.2493, 0.2491, 0.0842], ["Si", 0.0052, 0.4966, 0.0836], ["Si", 0.2544, 0.7393, 0.0873], ["Si", 0.503, 0.0014, 0.0861], ["Si", 0.7488, 0.2514, 0.0814], ["Si", 0.5078, 0.4922, 0.082], ["Si", 0.7541, 0.7418, 0.0858], ["Si", 0.1279, 0.371, 0.0386], ["Si", 0.3777, 0.1247, 0.0426], ["Si", 0.1242, 0.8747, 0.0535], ["Si", 0.3702, 0.6093, 0.0419], ["Si", 0.6329, 0.3726, 0.0314], ["Si", 0.8747, 0.1249, 0.0391], ["Si", 0.6334, 0.875, 0.0468], ["Si", 0.8774, 0.6172, 0.0407], ["Si", 0.986, 0.2653, 0.9954], ["Si", 0.2652, 0.9673, 0.0102], ["Si", 0.9894, 0.775, 0.0099], ["Si", 0.2767, 0.4631, 0.9931], ["Si", 0.4816, 0.2501, 0.9932], ["Si", 0.7729, 0.9706, 0.999], ["Si", 0.4772, 0.7697, 0.0123], ["Si", 0.7917, 0.4861, 0.987], ["O", 0.7658, 0.5644, 0.9429], ["Si", 0.9571, 0.2317, 0.5983], ["O", 0.3413, 0.0506, 0.6834], ["O", 0.7818, 0.806, 0.6262], ["O", 0.44, 0.2732, 0.6961], ["O", 0.6586, 0.6836, 0.5368], ["Hf", 0.6495, 0.4711, 0.6536], ["Si", 0.5177, 0.6788, 0.5202], ["O", 0.6292, 0.7899, 0.7816], ["O", 0.5341, 0.7245, 0.9676], ["O", 0.6816, 0.2223, 0.7173], ["O", 0.1069, 0.8672, 0.7395], ["N", 0.1457, 0.8098, 0.5481], ["O", 0.5093, 0.594, 0.4754], ["O", 0.8169, 0.5522, 0.6628], ["O", 0.0788, 0.7587, 0.8112], ["Si", 0.4087, 0.4962, 0.5803], ["O", 0.3005, 0.6666, 0.8156], ["O", 0.5117, 0.1714, 0.9502], ["Si", 0.3187, 0.2039, 0.6781], ["N", 0.8148, 0.2332, 0.5747], ["Hf", 0.33, 0.2466, 0.7943], ["O", 0.4844, 0.9368, 0.9204], ["O", 0.5047, 0.5087, 0.6185], ["Si", 0.1972, 0.5151, 0.898], ["N", 0.2649, 0.0385, 0.8076], ["O", 0.4777, 0.8732, 0.8309], ["O", 0.5056, 0.5481, 0.8189], ["O", 0.5894, 0.4444, 0.7104], ["O", 0.3525, 0.2199, 0.627], ["O", 0.5579, 0.134, 0.5893], ["O", 0.2811, 0.1741, 0.7398], ["O", 0.52, 0.2826, 0.7748], ["O", 0.8888, 0.8725, 0.9903], ["O", 0.7823, 0.1734, 0.7914], ["Hf", 0.14, 0.9676, 0.5822], ["O", 0.7929, 0.3962, 0.759], ["Hf", 0.8631, 0.3317, 0.5145], ["Si", 0.5553, 0.3058, 0.7255], ["O", 0.2305, 0.1109, 0.8959], ["O", 0.2096, 0.3504, 0.5276], ["Si", 0.1287, 0.083, 0.9332], ["O", 0.7081, 0.8837, 0.7123], ["Si", 0.6942, 0.1877, 0.6061], ["O", 0.728, 0.0705, 0.6369], ["Si", 0.5226, 0.9061, 0.7829], ["N", 0.3253, 0.9931, 0.5996], ["O", 0.063, 0.1961, 0.9568], ["O", 0.4824, 0.876, 0.6521], ["Si", 0.357, 0.5271, 0.8225], ["O", 0.0089, 0.9963, 0.4706], ["O", 0.2648, 0.4741, 0.5941], ["O", 0.3943, 0.9895, 0.4642], ["O", 0.2565, 0.7686, 0.465], ["O", 0.9016, 0.739, 0.9045], ["Si", 0.0722, 0.8819, 0.6842], ["O", 0.0591, 0.0394, 0.6953], ["O", 0.4315, 0.1774, 0.8423], ["Hf", 0.2629, 0.9913, 0.746], ["Si", 0.9515, 0.4036, 0.7562], ["Hf", 0.0634, 0.8008, 0.9156], ["O", 0.5842, 0.0359, 0.7832], ["N", 0.1494, 0.6575, 0.8853], ["O", 0.4538, 0.7086, 0.8897], ["Hf", 0.7778, 0.45, 0.8229], ["O", 0.9133, 0.7133, 0.5226], ["O", 0.031, 0.3598, 0.5833], ["Si", 0.0469, 0.3356, 0.8456], ["Si", 0.0879, 0.1078, 0.4906], ["O", 0.9801, 0.6828, 0.5981], ["Si", 0.592, 0.0576, 0.9287], ["Hf", 0.5758, 0.6974, 0.8424], ["Si", 0.3485, 0.3024, 0.5199], ["O", 0.0065, 0.9907, 0.8027], ["O", 0.468, 0.8158, 0.5157], ["O", 0.8, 0.4973, 0.5299], ["Hf", 0.3672, 0.0087, 0.8607], ["O", 0.9997, 0.2103, 0.5081], ["Si", 0.7763, 0.6626, 0.9033], ["O", 0.9478, 0.2276, 0.6498], ["Hf", 0.6628, 0.9145, 0.6538], ["Si", 0.0355, 0.1915, 0.6887], ["Si", 0.1958, 0.7358, 0.8428], ["Si", 0.8915, 0.6171, 0.7009], ["Si", 0.8, 0.2388, 0.7476], ["O", 0.0367, 0.9945, 0.905], ["N", 0.7077, 0.0128, 0.9559], ["O", 0.8914, 0.3738, 0.9773], ["N", 0.9686, 0.4207, 0.8096], ["Si", 0.0139, 0.8586, 0.7815], ["O", 0.3617, 0.3009, 0.4683], ["O", 0.0195, 0.8998, 0.6319], ["O", 0.3802, 0.3577, 0.9821], ["O", 0.4133, 0.8891, 0.7496], ["O", 0.6158, 0.0809, 0.879], ["N", 0.9547, 0.2582, 0.7315], ["O", 0.1035, 0.6111, 0.4381], ["O", 0.7764, 0.6525, 0.7332], ["O", 0.9464, 0.4297, 0.4652], ["Hf", 0.3027, 0.8837, 0.5067], ["O", 0.2251, 0.506, 0.9478], ["O", 0.3695, 0.8663, 0.998], ["O", 0.3107, 0.429, 0.789], ["O", 0.8602, 0.8588, 0.4338], ["O", 0.667, 0.7732, 0.9031], ["O", 0.7525, 0.659, 0.4649], ["N", 0.9679, 0.749, 0.6834], ["O", 0.9817, 0.5222, 0.7271], ["O", 0.6879, 0.3298, 0.8511], ["O", 0.0793, 0.7345, 0.9714], ["O", 0.8733, 0.8278, 0.7719], ["O", 0.2187, 0.8709, 0.8664], ["Si", 0.148, 0.436, 0.5639], ["O", 0.976, 0.2135, 0.8622], ["O", 0.6035, 0.11, 0.4396], ["Si", 0.3464, 0.9353, 0.649], ["O", 0.1607, 0.2579, 0.8235], ["O", 0.1831, 0.0373, 0.5224], ["Si", 0.0405, 0.6959, 0.5505], ["O", 0.1942, 0.9905, 0.9654], ["N", 0.7417, 0.6063, 0.8548], ["O", 0.1723, 0.247, 0.6781], ["O", 0.7414, 0.2655, 0.4764], ["O", 0.0917, 0.4148, 0.8856], ["O", 0.0422, 0.1158, 0.5871], ["Si", 0.4067, 0.1324, 0.59], ["Hf", 0.0942, 0.0822, 0.8452], ["Hf", 0.6215, 0.1744, 0.8255], ["O", 0.37, 0.1707, 0.5423], ["O", 0.6644, 0.307, 0.6352], ["O", 0.0946, 0.5582, 0.5419], ["Si", 0.787, 0.6364, 0.5145], ["O", 0.4215, 0.6207, 0.5531], ["O", 0.4437, 0.3912, 0.5449], ["Si", 0.7491, 0.7905, 0.7484], ["Si", 0.9265, 0.7756, 0.6318], ["Si", 0.5277, 0.7906, 0.9231], ["O", 0.3175, 0.4809, 0.8693], ["O", 0.2229, 0.8637, 0.6696], ["O", 0.171, 0.157, 0.452]]}, "structure_after_r2scan": {"lattice_angstrom": [[10.88, 0.0, 0.0], [0.0, 10.88, 0.0], [0.0, 0.0, 31.923]], "sites_fractional": [["Si", 0.964, 0.9693, 0.4239], ["Si", 0.2741, 0.2544, 0.4283], ["Si", 0.0133, 0.505, 0.4253], ["Si", 0.2049, 0.7213, 0.4224], ["Si", 0.4962, 0.0198, 0.426], ["Si", 0.7092, 0.2195, 0.43], ["Si", 0.4979, 0.5342, 0.4292], ["Si", 0.7762, 0.7494, 0.4226], ["Si", 0.1348, 0.3718, 0.3861], ["Si", 0.3777, 0.1301, 0.3798], ["Si", 0.1149, 0.8755, 0.3821], ["Si", 0.3606, 0.6265, 0.3829], ["Si", 0.6204, 0.3815, 0.39], ["Si", 0.8628, 0.1255, 0.3863], ["Si", 0.6148, 0.8654, 0.3895], ["Si", 0.8811, 0.6153, 0.3796], ["Si", 0.9997, 0.2476, 0.3437], ["Si", 0.2475, 0.9998, 0.341], ["Si", 0.9989, 0.748, 0.3385], ["Si", 0.2473, 0.494, 0.3399], ["Si", 0.5023, 0.2584, 0.3407], ["Si", 0.7425, 0.994, 0.3431], ["Si", 0.4982, 0.7491, 0.342], ["Si", 0.7458, 0.4966, 0.3413], ["Si", 0.125, 0.125, 0.2982], ["Si", 0.375, 0.375, 0.2982], ["Si", 0.125, 0.625, 0.2982], ["Si", 0.375, 0.875, 0.2982], ["Si", 0.625, 0.125, 0.2982], ["Si", 0.875, 0.375, 0.2982], ["Si", 0.625, 0.625, 0.2982], ["Si", 0.875, 0.875, 0.2982], ["Si", 0.0, 0.0, 0.2556], ["Si", 0.25, 0.25, 0.2556], ["Si", 0.0, 0.5, 0.2556], ["Si", 0.25, 0.75, 0.2556], ["Si", 0.5, 0.0, 0.2556], ["Si", 0.75, 0.25, 0.2556], ["Si", 0.5, 0.5, 0.2556], ["Si", 0.75, 0.75, 0.2556], ["Si", 0.125, 0.375, 0.213], ["Si", 0.375, 0.125, 0.213], ["Si", 0.125, 0.875, 0.213], ["Si", 0.375, 0.625, 0.213], ["Si", 0.625, 0.375, 0.213], ["Si", 0.875, 0.125, 0.213], ["Si", 0.625, 0.875, 0.213], ["Si", 0.875, 0.625, 0.213], ["Si", 0.0, 0.25, 0.1704], ["Si", 0.25, 0.0, 0.1704], ["Si", 0.0, 0.75, 0.1704], ["Si", 0.25, 0.5, 0.1704], ["Si", 0.5, 0.25, 0.1704], ["Si", 0.75, 0.0, 0.1704], ["Si", 0.5, 0.75, 0.1704], ["Si", 0.75, 0.5, 0.1704], ["Si", 0.125, 0.125, 0.1278], ["Si", 0.375, 0.375, 0.1278], ["Si", 0.125, 0.625, 0.1278], ["Si", 0.375, 0.875, 0.1278], ["Si", 0.625, 0.125, 0.1278], ["Si", 0.875, 0.375, 0.1278], ["Si", 0.625, 0.625, 0.1278], ["Si", 0.875, 0.875, 0.1278], ["Si", 0.9954, 0.0104, 0.0874], ["Si", 0.2489, 0.2507, 0.0839], ["Si", 0.0046, 0.4988, 0.0839], ["Si", 0.2538, 0.7411, 0.0872], ["Si", 0.5015, 0.0035, 0.0856], ["Si", 0.7494, 0.2535, 0.0814], ["Si", 0.5076, 0.4939, 0.082], ["Si", 0.7511, 0.7457, 0.0852], ["Si", 0.1316, 0.3791, 0.0385], ["Si", 0.3768, 0.128, 0.0413], ["Si", 0.126, 0.8785, 0.0533], ["Si", 0.3722, 0.6138, 0.0417], ["Si", 0.6354, 0.3788, 0.0313], ["Si", 0.8795, 0.1302, 0.0395], ["Si", 0.6346, 0.8823, 0.0451], ["Si", 0.8795, 0.623, 0.0411], ["Si", 0.9909, 0.2726, 0.9964], ["Si", 0.2649, 0.9693, 0.0088], ["Si", 0.9921, 0.7792, 0.0099], ["Si", 0.2804, 0.4722, 0.9923], ["Si", 0.4831, 0.2594, 0.9943], ["Si", 0.7802, 0.98, 0.9986], ["Si", 0.4782, 0.7746, 0.0121], ["Si", 0.7985, 0.4932, 0.9877], ["O", 0.7803, 0.5757, 0.9433], ["Si", 0.9684, 0.2432, 0.5968], ["O", 0.3385, 0.0604, 0.6832], ["O", 0.7799, 0.8206, 0.6247], ["O", 0.4573, 0.2741, 0.6952], ["O", 0.6621, 0.6894, 0.5353], ["Hf", 0.6542, 0.4897, 0.651], ["Si", 0.5223, 0.6892, 0.5181], ["O", 0.6474, 0.8218, 0.7829], ["O", 0.5385, 0.7291, 0.9677], ["O", 0.698, 0.2371, 0.7153], ["O", 0.1254, 0.8714, 0.7322], ["N", 0.1483, 0.8219, 0.5485], ["O", 0.5116, 0.6004, 0.4741], ["O", 0.8125, 0.5799, 0.6662], ["O", 0.0914, 0.7924, 0.8103], ["Si", 0.4124, 0.5116, 0.578], ["O", 0.3098, 0.695, 0.8142], ["O", 0.52, 0.1824, 0.9513], ["Si", 0.3297, 0.2142, 0.6775], ["N", 0.8266, 0.2406, 0.5736], ["Hf", 0.353, 0.2756, 0.7941], ["O", 0.4991, 0.9493, 0.924], ["O", 0.5073, 0.5234, 0.6166], ["Si", 0.2086, 0.5399, 0.8966], ["N", 0.3034, 0.0759, 0.8117], ["O", 0.4956, 0.9, 0.8336], ["O", 0.519, 0.581, 0.8177], ["O", 0.5967, 0.4581, 0.7076], ["O", 0.3643, 0.2328, 0.6265], ["O", 0.5681, 0.1575, 0.5863], ["O", 0.2942, 0.1963, 0.7405], ["O", 0.5421, 0.3053, 0.7736], ["O", 0.893, 0.878, 0.9899], ["O", 0.7963, 0.1896, 0.7899], ["Hf", 0.1519, 0.9772, 0.5834], ["O", 0.8076, 0.4128, 0.7567], ["Hf", 0.8712, 0.3394, 0.5123], ["Si", 0.5712, 0.3186, 0.7232], ["O", 0.2469, 0.1314, 0.8985], ["O", 0.2158, 0.3681, 0.5246], ["Si", 0.1369, 0.0961, 0.9324], ["O", 0.7214, 0.902, 0.7113], ["Si", 0.7041, 0.204, 0.6046], ["O", 0.7293, 0.0881, 0.637], ["Si", 0.5327, 0.9324, 0.785], ["N", 0.3431, 0.0088, 0.5968], ["O", 0.0705, 0.2049, 0.9578], ["O", 0.4881, 0.8912, 0.6533], ["Si", 0.3704, 0.5578, 0.8213], ["O", 0.0174, 0.0037, 0.4697], ["O", 0.2698, 0.487, 0.5922], ["O", 0.395, 0.9974, 0.4623], ["O", 0.2627, 0.7734, 0.465], ["O", 0.9151, 0.7568, 0.9056], ["Si", 0.079, 0.8989, 0.6795], ["O", 0.0637, 0.0538, 0.6927], ["O", 0.4541, 0.2236, 0.8445], ["Hf", 0.2664, 0.0207, 0.7527], ["Si", 0.9663, 0.4199, 0.7533], ["Hf", 0.0759, 0.8218, 0.9177], ["O", 0.5926, 0.0637, 0.785], ["N", 0.1653, 0.6864, 0.8851], ["O", 0.4675, 0.728, 0.8887], ["Hf", 0.7961, 0.4771, 0.8199], ["O", 0.9153, 0.7233, 0.5215], ["O", 0.0398, 0.372, 0.5815], ["Si", 0.0651, 0.3552, 0.8431], ["Si", 0.0957, 0.1147, 0.4906], ["O", 0.9789, 0.6957, 0.5971], ["Si", 0.6037, 0.0708, 0.9305], ["Hf", 0.5939, 0.724, 0.8433], ["Si", 0.3545, 0.3193, 0.5172], ["O", 0.0795, 0.0238, 0.7877], ["O", 0.4768, 0.8272, 0.5125], ["O", 0.8056, 0.5041, 0.5292], ["Hf", 0.4023, 0.0488, 0.8651], ["O", 0.0074, 0.2167, 0.5086], ["Si", 0.7915, 0.6773, 0.9045], ["O", 0.9578, 0.2458, 0.6483], ["Hf", 0.6678, 0.9312, 0.6537], ["Si", 0.0464, 0.2062, 0.6865], ["Si", 0.2096, 0.7677, 0.8424], ["Si", 0.9006, 0.6392, 0.7017], ["Si", 0.8147, 0.255, 0.7461], ["O", 0.0483, 0.0143, 0.9012], ["N", 0.7275, 0.0313, 0.954], ["O", 0.8957, 0.379, 0.9772], ["N", 0.9855, 0.4375, 0.8064], ["Si", 0.0391, 0.8844, 0.7751], ["O", 0.3678, 0.3164, 0.4654], ["O", 0.0123, 0.9181, 0.629], ["O", 0.3809, 0.364, 0.9809], ["O", 0.4195, 0.9161, 0.7533], ["O", 0.6077, 0.0966, 0.8792], ["N", 0.9687, 0.2741, 0.7298], ["O", 0.107, 0.618, 0.4382], ["O", 0.8052, 0.6813, 0.7405], ["O", 0.9535, 0.4368, 0.4645], ["Hf", 0.3086, 0.8923, 0.5054], ["O", 0.2346, 0.5211, 0.9464], ["O", 0.3685, 0.8679, 0.9959], ["O", 0.3297, 0.4573, 0.7876], ["O", 0.8636, 0.8642, 0.4355], ["O", 0.6802, 0.7861, 0.9057], ["O", 0.7564, 0.6628, 0.4637], ["N", 0.9727, 0.7675, 0.6811], ["O", 0.994, 0.5385, 0.7238], ["O", 0.7166, 0.3528, 0.8495], ["O", 0.0829, 0.74, 0.9711], ["O", 0.8917, 0.8806, 0.7714], ["O", 0.2355, 0.9032, 0.864], ["Si", 0.1536, 0.4501, 0.5616], ["O", 0.0001, 0.2287, 0.8589], ["O", 0.6061, 0.1146, 0.4404], ["Si", 0.3538, 0.9522, 0.6466], ["O", 0.1847, 0.2819, 0.8235], ["O", 0.1903, 0.0456, 0.5227], ["Si", 0.0421, 0.7089, 0.5498], ["O", 0.1896, 0.9886, 0.9631], ["N", 0.7584, 0.6274, 0.855], ["O", 0.1842, 0.2603, 0.6772], ["O", 0.7495, 0.2697, 0.4753], ["O", 0.1021, 0.4418, 0.8825], ["O", 0.0594, 0.1298, 0.5882], ["Si", 0.4171, 0.1493, 0.5878], ["Hf", 0.1259, 0.1001, 0.844], ["Hf", 0.638, 0.2015, 0.8257], ["O", 0.376, 0.1895, 0.5407], ["O", 0.6792, 0.3274, 0.6327], ["O", 0.0976, 0.5721, 0.5409], ["Si", 0.7912, 0.6428, 0.5134], ["O", 0.4232, 0.6375, 0.5515], ["O", 0.4496, 0.4091, 0.5421], ["Si", 0.7687, 0.8228, 0.7503], ["Si", 0.9253, 0.7913, 0.6299], ["Si", 0.5392, 0.802, 0.9246], ["O", 0.3294, 0.5092, 0.8678], ["O", 0.2205, 0.8806, 0.6562], ["O", 0.1787, 0.1669, 0.4527]]}, "definitions": "The barrier for holes is the channel's valence edge less the insulator's, and that for electrons is the insulator's conduction edge less the channel's. By our own rule, the glass's valence edge passes over one filled level for every 20 anions, which in oxides usually puts it 0.2 to 0.7 eV under the highest, and with nitrogen can put it further. Its conduction edge passes over up to as many empty levels that are spread over fewer than ten atoms.", "run_times": ["r²SCAN and HSE06 on the channel's crystal in our DFT code (8 atoms): 26 s on 16 vCPUs (Intel Xeon).", "melt, quench and vibrations of the glass with PET-MAD, 6 runs (116 atoms): 943 to 2,788 s each on 4 vCPUs (AMD EPYC, Intel Xeon).", "r²SCAN relaxation of the glass in our DFT code, 6 runs (116 atoms): 164 to 532 s each on 16 vCPUs (AMD EPYC, Intel Xeon).", "levels of the glass in our DFT code, once with HSE06 and twice with dielectric-dependent PBE0, 6 runs (116 atoms): 365 to 622 s each on 16 vCPUs (AMD EPYC, Intel Xeon).", "melt and quench of the insulator on the channel with PET-MAD, 10 runs (228 atoms): 996 to 1,320 s each on 16 vCPUs (AMD EPYC).", "r²SCAN relaxation of the stack in our DFT code, 10 runs (228 atoms): 113 to 448 s each on 16 vCPUs (Intel Xeon)."]}